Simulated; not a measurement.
{"material": "MoSi₂ on BAs(110)", "family": "semiconductors under one contact", "design": {"semiconductor": "BAs", "face": "(110)", "contact": "MoSi2"}, "name": "MoSi₂ on BAs(110)", "semiconductor": "BAs", "semiconductor_face": "(110)", "contact": "MoSi2", "contact_structure": "MoSi₂ type", "contact_space_group": "I4/mmm", "spin": "none, so any magnetic order is left out", "terminating_element": null, "segregated_element": null, "method": "Periodic cells of alternating semiconductor and contact, each with two interfaces and its own orientation of the contact, which takes the strain. The learned potential PET-MAD chose each cell's endings and arrangement. Our DFT code then relaxed all but the semiconductor's middle in r²SCAN (PAW, 480 eV). A barrier joins r²SCAN's Fermi level to the bulk's HSE06 band edges through the electrostatic potential in that middle, with spin–orbit coupling in the valence edge. It and the interface energy are means of the cell's two interfaces. The interface energy is against the bulk semiconductor and the strained contact, whose strain energy is the learned potential's, at the chemical potentials given, which are in the middle of any range that is left free, and against the pure element for any added atoms. That with no reservoir has each cell at the potentials that favour it least, of those that the two crystals allow. A relaxation has settled once its forces are under 0.12 eV/Å and the next step promises under 0.03 eV, or once they are under 0.35 eV/Å and two steps have gained under 0.03 eV.", "check_against_measurements": {"summary": "The calculated electron barriers were compared with 84 published values, for cleanly laid metals and a few silicides on 16 semiconductors, and their difference between two semiconductors under one contact was 0.42 eV off (root mean square), or 0.38 eV without two partly finished cases. Diamond, SiC, GaN and ZnO were then set aside, as their barriers had been 0.6 to 1.2 eV off in separate checks of changing the contact, and on the other eleven it was 0.30 eV off, against 0.58 eV for predicting none, with barriers that were 0.16 eV too low on average, and nearly 0.4 eV on ZnS, ZnTe and CdTe. The difference between two contacts on one III–V crystal was worse than predicting none, and so was that between two nitrides or other such compounds on Si or Ge. On Ge, counting a later comparison, six of the seven contacts that were calculated under 0.35 eV measure 0.49 to 0.60. The ordered alloys, InAs, GaSb, AlSb, AlP, BP, BAs, BeTe, CdSe, the polar faces of CdS, compound contacts on any of these but Si and Ge, hole barriers, interface energies and the effect of changing the face are unchecked.", "properties": {"electron barrier": {"bar": "missed, with an error in a change of 0.42 eV, against a bar of 0.40 and 1.50 for predicting no change, once two partly finished cases are counted", "least_change_taken_as_resolved": "0.45 eV"}}, "failed": {"a barrier's change between two contacts on one III–V crystal": "an error in a change of 0.22 eV, against a bar of 0.40 and 0.17 for predicting no change", "a barrier's change between two nitrides or other such compounds on Si or Ge": "an error in a change of 0.36 eV, against a bar of 0.40 and 0.26 for predicting no change"}}, "notes": ["arsenic's chemical potential is against its layers as r²SCAN relaxed them, which lie much further apart than in grey arsenic", "every interface is clean and at 0 K; the search lets the outer 3 to 4 Å of each crystal mix, which for a reactive metal can take up most or all of the contact, as that may be only 11 Å thick", "the search is short and can miss the lowest arrangement, and the barriers have no image lowering or band bending", "the k-mesh is shifted to leave out the zone's centre, so states at a band's very edge aren't sampled; a negative barrier means that the Fermi level lies in the band, and its size is rough", "VASP supplied the band edges' small steps from the k-mesh to the true extrema, and the spin–orbit shift"], "caution": "Some of these results are doubtful; see the notes after them.", "electron_barrier_eV": 1.6, "hole_barrier_eV": 0.16, "hse06_band_gap_eV": 1.76, "interface_energy_J_per_m2": 2.01, "interface_energy_with_no_reservoir_J_per_m2": 2.34, "values_are": "means over the cells", "cells_without_a_result": 0, "barrier_standard_error_eV": 0.1, "barrier_standard_error_is": "from the 0.14 eV by which such a contact's cells usually scatter", "chemical_potentials_against_the_elements_eV": {"B": -0.1, "As": -0.1, "Mo": -0.71, "Si": -0.35}, "cells": [{"contact_face": "(001)", "contact_strains_percent": [5.7, -0.3], "area_angstrom2": 64.8, "formula": "As44B41Mo24Si36", "electron_barrier_eV": 1.59, "hole_barrier_eV": 0.17, "interface_energy_J_per_m2": 1.9, "rough_electron_barriers_at_the_semiconductors_upper_and_lower_faces_from_the_field_in_its_middle_eV": [1.48, 1.69], "k_mesh": [4, 4, 1], "largest_force_eV_per_angstrom": 0.104, "relaxation_settled": true, "thickest_mixed_layer_angstrom": 0.0, "contact_atoms": 60, "contact_atoms_over_3.6_angstrom_from_the_semiconductors": 36, "structure_from_the_learned_potential": {"lattice_angstrom": [[6.769, 0.0, 0.0], [0.0, 9.573, 0.0], [1.685, -4.527, 31.716]], "species": ["Si", "Si", "Si", "Si", "Si", "Si", "Si", "Si", "Si", "Si", "Si", "Si", "Mo", "Mo", "Mo", "Mo", "Mo", "Mo", "B", "As", "As", "B", "As", "As", "As", "As", "As", "As", "B", "B", "B", "B", "B", "As", "B", "As", "B", "As", "B", "As", "B", "As", "B", "As", "B", "As", "B", "As", "B", "As", "B", "As", "B", "As", "B", "As", "B", "As", "B", "As", "B", "As", "B", "As", "B", "As", "B", "As", "B", "As", "B", "As", "B", "As", "B", "As", "B", "As", "B", "As", "B", "As", "B", "As", "B", "As", "B", "As", "B", "B", "As", "As", "As", "B", "B", "As", "As", "As", "B", "B", "B", "As", "As", "Mo", "Mo", "Mo", "Mo", "Mo", "Mo", "Si", "Si", "Si", "Si", "Si", "Si", "Si", "Si", "Si", "Si", "Si", "Si", "Mo", "Mo", "Mo", "Mo", "Mo", "Mo", "Si", "Si", "Si", "Si", "Si", "Si", "Si", "Si", "Si", "Si", "Si", "Si", "Mo", "Mo", "Mo", "Mo", "Mo", "Mo"], "cartesian_positions_angstrom": [[3.41, 6.172, -12.59], [6.737, 6.171, -12.578], [3.373, 3.007, -12.547], [6.776, 2.999, -12.528], [6.746, 9.39, -12.506], [3.396, 9.404, -12.502], [1.68, 7.79, -11.398], [5.106, 1.429, -11.221], [1.658, 1.383, -11.201], [5.097, 4.562, -11.189], [1.664, 4.554, -11.19], [5.077, 7.856, -11.074], [3.339, 6.212, -10.107], [0.027, 6.199, -10.084], [3.385, 2.964, -10.043], [6.762, 2.949, -9.975], [3.272, 9.4, -9.813], [0.124, 9.362, -9.79], [1.728, 7.708, -9.412], [5.061, 1.42, -8.596], [1.71, 1.526, -8.562], [3.426, 4.68, -8.412], [5.071, 5.982, -8.279], [1.652, 5.914, -8.185], [6.775, 8.446, -6.894], [3.385, 8.45, -6.891], [6.764, 3.545, -6.855], [3.394, 3.561, -6.716], [5.084, 2.347, -6.712], [1.689, 2.376, -6.686], [5.074, 7.263, -6.71], [1.699, 7.261, -6.648], [0.001, -0.001, -5.11], [5.081, 6.017, -5.067], [-0.006, 4.793, -5.114], [5.076, 1.172, -5.059], [3.388, -0.003, -5.102], [1.691, 6.0, -5.04], [3.394, 4.817, -5.05], [1.696, 1.174, -5.056], [1.692, 2.393, -3.384], [0.0, 8.376, -3.384], [1.692, 7.18, -3.384], [0.0, 3.59, -3.384], [5.077, 2.393, -3.384], [3.384, 8.376, -3.384], [5.077, 7.18, -3.384], [3.384, 3.59, -3.384], [3.384, 4.786, -1.692], [1.692, 1.197, -1.692], [3.384, 0.0, -1.692], [1.692, 5.983, -1.692], [0.0, 4.786, -1.692], [5.077, 1.197, -1.692], [0.0, 0.0, -1.692], [5.077, 5.983, -1.692], [5.077, 7.18, 0.0], [3.384, 3.59, 0.0], [5.077, 2.393, 0.0], [3.384, 8.376, 0.0], [1.692, 7.18, 0.0], [0.0, 3.59, 0.0], [1.692, 2.393, 0.0], [0.0, 8.376, 0.0], [0.0, 0.0, 1.692], [5.077, 5.983, 1.692], [0.0, 4.786, 1.692], [5.077, 1.197, 1.692], [3.384, 0.0, 1.692], [1.692, 5.983, 1.692], [3.384, 4.786, 1.692], [1.692, 1.197, 1.692], [1.692, 2.393, 3.384], [0.0, 8.376, 3.384], [1.692, 7.18, 3.384], [0.0, 3.59, 3.384], [5.077, 2.393, 3.384], [3.384, 8.376, 3.384], [5.077, 7.18, 3.384], [3.384, 3.59, 3.384], [3.383, 4.813, 5.05], [1.684, 1.206, 5.12], [3.382, 0.024, 5.112], [1.666, 5.973, 5.02], [-0.001, 4.783, 5.036], [5.081, 1.207, 5.12], [-0.003, 0.0, 5.123], [5.1, 5.972, 5.019], [1.625, 7.188, 6.644], [5.135, 7.187, 6.643], [3.381, 8.243, 6.687], [3.381, 3.634, 6.757], [6.766, 3.618, 6.762], [5.065, 2.431, 6.794], [1.697, 2.43, 6.794], [6.766, 8.47, 6.919], [1.677, 5.989, 8.283], [5.082, 5.99, 8.283], [3.378, 4.738, 8.491], [6.763, 4.714, 8.497], [3.384, 8.339, 8.709], [5.058, 1.708, 8.77], [1.702, 1.706, 8.769], [6.762, 0.155, 10.1], [3.377, 6.469, 10.146], [6.763, 3.19, 10.222], [3.378, 0.184, 10.205], [3.379, 3.191, 10.23], [6.762, 6.354, 10.225], [1.647, 8.069, 11.281], [5.111, 8.067, 11.281], [5.066, 4.826, 11.367], [1.691, 4.826, 11.368], [1.637, 1.663, 11.455], [5.117, 1.663, 11.455], [6.761, 0.049, 12.693], [3.376, 6.475, 12.711], [3.376, 3.272, 12.74], [6.76, 6.442, 12.731], [6.76, 3.28, 12.749], [3.377, 0.036, 12.738], [5.072, 8.043, 14.013], [5.065, 4.856, 14.026], [5.074, 1.656, 14.04], [1.68, 8.043, 14.012], [1.686, 4.856, 14.027], [1.677, 1.656, 14.04], [6.76, 6.453, 15.289], [6.76, 3.259, 15.305], [6.761, 0.06, 15.282], [3.375, 6.451, 15.286], [3.375, 3.261, 15.284], [3.374, 0.061, 15.29], [5.066, 8.038, 16.603], [5.069, 4.86, 16.617], [5.07, 1.659, 16.602], [1.683, 8.039, 16.604], [1.679, 4.86, 16.616], [1.679, 1.66, 16.604], [3.37, 0.052, 17.87], [3.37, 6.44, 17.89], [3.372, 3.275, 17.869], [6.762, 0.053, 17.874], [6.761, 6.441, 17.9], [6.76, 3.282, 17.902]]}, "structure_relaxed_in_r2scan": {"lattice_angstrom": [[6.769, 0.0, 0.0], [0.0, 9.573, 0.0], [1.691, -4.528, 31.772]], "species": ["Si", "Si", "Si", "Si", "Si", "Si", "Si", "Si", "Si", "Si", "Si", "Si", "Mo", "Mo", "Mo", "Mo", "Mo", "Mo", "B", "As", "As", "B", "As", "As", "As", "As", "As", "As", "B", "B", "B", "B", "B", "As", "B", "As", "B", "As", "B", "As", "B", "As", "B", "As", "B", "As", "B", "As", "B", "As", "B", "As", "B", "As", "B", "As", "B", "As", "B", "As", "B", "As", "B", "As", "B", "As", "B", "As", "B", "As", "B", "As", "B", "As", "B", "As", "B", "As", "B", "As", "B", "As", "B", "As", "B", "As", "B", "As", "B", "B", "As", "As", "As", "B", "B", "As", "As", "As", "B", "B", "B", "As", "As", "Mo", "Mo", "Mo", "Mo", "Mo", "Mo", "Si", "Si", "Si", "Si", "Si", "Si", "Si", "Si", "Si", "Si", "Si", "Si", "Mo", "Mo", "Mo", "Mo", "Mo", "Mo", "Si", "Si", "Si", "Si", "Si", "Si", "Si", "Si", "Si", "Si", "Si", "Si", "Mo", "Mo", "Mo", "Mo", "Mo", "Mo"], "cartesian_positions_angstrom": [[3.398, 6.183, -12.634], [6.744, 6.182, -12.624], [3.372, 3.031, -12.587], [6.762, 3.022, -12.573], [6.736, 9.415, -12.552], [3.399, 9.406, -12.543], [1.634, 7.843, -11.415], [5.082, 1.456, -11.253], [1.643, 1.413, -11.235], [5.084, 4.577, -11.234], [1.661, 4.57, -11.225], [5.07, 7.872, -11.12], [3.332, 6.235, -10.124], [0.041, 6.216, -10.123], [3.367, 2.983, -10.061], [6.725, 2.971, -9.998], [3.311, 9.422, -9.816], [0.144, 9.37, -9.805], [1.734, 7.765, -9.426], [5.083, 1.458, -8.612], [1.665, 1.544, -8.583], [3.436, 4.653, -8.477], [5.105, 5.97, -8.311], [1.633, 5.915, -8.219], [6.778, 8.44, -6.902], [3.379, 8.438, -6.903], [6.762, 3.568, -6.833], [3.394, 3.55, -6.721], [5.086, 2.353, -6.711], [1.681, 2.38, -6.688], [5.077, 7.253, -6.73], [1.694, 7.248, -6.67], [-0.0, -0.01, -5.115], [5.082, 6.013, -5.071], [-0.004, 4.794, -5.102], [5.075, 1.168, -5.057], [3.388, -0.02, -5.103], [1.689, 5.997, -5.044], [3.391, 4.812, -5.062], [1.698, 1.168, -5.054], [1.692, 2.393, -3.384], [0.0, 8.376, -3.384], [1.692, 7.18, -3.384], [0.0, 3.59, -3.384], [5.077, 2.393, -3.384], [3.384, 8.376, -3.384], [5.077, 7.18, -3.384], [3.384, 3.59, -3.384], [3.384, 4.786, -1.692], [1.692, 1.197, -1.692], [3.384, 0.0, -1.692], [1.692, 5.983, -1.692], [0.0, 4.786, -1.692], [5.077, 1.197, -1.692], [0.0, 0.0, -1.692], [5.077, 5.983, -1.692], [5.077, 7.18, 0.0], [3.384, 3.59, 0.0], [5.077, 2.393, 0.0], [3.384, 8.376, 0.0], [1.692, 7.18, 0.0], [0.0, 3.59, 0.0], [1.692, 2.393, 0.0], [0.0, 8.376, 0.0], [0.0, 0.0, 1.692], [5.077, 5.983, 1.692], [0.0, 4.786, 1.692], [5.077, 1.197, 1.692], [3.384, 0.0, 1.692], [1.692, 5.983, 1.692], [3.384, 4.786, 1.692], [1.692, 1.197, 1.692], [1.692, 2.393, 3.384], [0.0, 8.376, 3.384], [1.692, 7.18, 3.384], [0.0, 3.59, 3.384], [5.077, 2.393, 3.384], [3.384, 8.376, 3.384], [5.077, 7.18, 3.384], [3.384, 3.59, 3.384], [3.383, 4.806, 5.052], [1.684, 1.2, 5.107], [3.383, 0.021, 5.114], [1.668, 5.97, 5.024], [-0.001, 4.776, 5.046], [5.082, 1.2, 5.107], [-0.002, -0.006, 5.129], [5.098, 5.97, 5.024], [1.628, 7.177, 6.651], [5.136, 7.177, 6.651], [3.382, 8.244, 6.717], [3.382, 3.619, 6.75], [6.766, 3.6, 6.768], [5.066, 2.414, 6.784], [1.697, 2.414, 6.785], [6.766, 8.451, 6.906], [1.674, 5.993, 8.298], [5.086, 5.994, 8.298], [3.379, 4.72, 8.508], [6.764, 4.705, 8.544], [3.38, 8.31, 8.752], [5.055, 1.688, 8.76], [1.704, 1.687, 8.76], [6.763, 0.218, 10.075], [3.38, 6.472, 10.153], [6.763, 3.193, 10.223], [3.378, 0.206, 10.222], [3.379, 3.216, 10.23], [6.764, 6.377, 10.23], [1.644, 8.064, 11.31], [5.112, 8.064, 11.309], [5.079, 4.823, 11.4], [1.679, 4.823, 11.399], [1.657, 1.678, 11.492], [5.098, 1.679, 11.492], [6.762, 0.069, 12.729], [3.379, 6.493, 12.739], [3.378, 3.295, 12.776], [6.763, 6.462, 12.742], [6.762, 3.306, 12.775], [3.378, 0.05, 12.77], [5.075, 8.065, 14.011], [5.068, 4.872, 14.033], [5.075, 1.673, 14.056], [1.679, 8.064, 14.012], [1.69, 4.872, 14.034], [1.68, 1.673, 14.058], [6.76, 6.465, 15.291], [6.76, 3.276, 15.315], [6.759, 0.077, 15.298], [3.379, 6.464, 15.292], [3.378, 3.272, 15.298], [3.379, 0.079, 15.303], [5.064, 8.048, 16.632], [5.068, 4.887, 16.64], [5.071, 1.682, 16.636], [1.688, 8.043, 16.63], [1.687, 4.879, 16.637], [1.683, 1.674, 16.639], [3.373, 0.067, 17.909], [3.375, 6.454, 17.92], [3.377, 3.295, 17.899], [6.762, 0.066, 17.906], [6.763, 6.449, 17.921], [6.765, 3.299, 17.942]]}}, {"contact_face": "(112)", "contact_strains_percent": [5.8, -0.2], "area_angstrom2": 64.8, "formula": "As52B48Mo21Si41", "electron_barrier_eV": 1.61, "hole_barrier_eV": 0.15, "interface_energy_J_per_m2": 2.12, "k_mesh": [4, 4, 1], "largest_force_eV_per_angstrom": 0.065, "relaxation_settled": true, "thickest_mixed_layer_angstrom": 0.0, "contact_atoms": 62, "contact_atoms_over_3.6_angstrom_from_the_semiconductors": 41, "structure_from_the_learned_potential": {"lattice_angstrom": [[-6.769, 0.0, 0.0], [-3.384, -9.573, 0.0], [-0.349, -3.688, 35.659]], "species": ["Si", "Si", "Si", "Mo", "Mo", "Mo", "Si", "Si", "Si", "Si", "Si", "Si", "Mo", "Mo", "Mo", "Si", "Si", "As", "As", "B", "As", "B", "As", "B", "As", "B", "B", "As", "B", "As", "B", "As", "B", "As", "As", "As", "B", "As", "B", "B", "B", "As", "B", "As", "B", "As", "B", "As", "B", "As", "B", "As", "B", "As", "B", "As", "B", "As", "B", "As", "B", "As", "B", "As", "B", "As", "B", "As", "B", "As", "B", "As", "B", "As", "B", "As", "B", "As", "B", "As", "B", "As", "B", "As", "B", "As", "B", "As", "B", "As", "B", "As", "B", "As", "B", "As", "B", "As", "As", "B", "As", "As", "B", "B", "As", "B", "B", "B", "B", "As", "As", "As", "As", "B", "As", "As", "As", "Si", "Si", "Si", "Mo", "Mo", "Mo", "Si", "Si", "Si", "Si", "Si", "Si", "Mo", "Mo", "Mo", "Si", "Si", "Si", "Si", "Si", "Si", "Mo", "Mo", "Mo", "Si", "Si", "Si", "Si", "Si", "Si", "Mo", "Mo", "Mo", "Si", "Si", "Si", "Si", "Si", "Si", "Mo", "Mo", "Mo", "Si", "Si", "Si"], "cartesian_positions_angstrom": [[-4.912, -5.859, -14.547], [-8.32, -9.059, -14.464], [-1.537, -2.627, -14.406], [-2.399, -5.061, -13.913], [-5.774, -8.235, -13.895], [-5.784, -1.878, -13.838], [-6.822, -4.383, -13.323], [-3.323, -1.056, -13.158], [-3.303, -7.396, -13.124], [-7.54, -6.725, -12.64], [-0.608, -0.268, -12.583], [-3.781, -3.523, -12.558], [-5.092, -5.841, -12.039], [-8.308, -8.99, -11.94], [-1.544, -2.488, -11.748], [-5.851, -3.369, -11.483], [-5.857, -8.403, -11.475], [-3.447, -1.116, -10.303], [-6.574, -0.877, -10.247], [-8.458, -7.278, -10.226], [-3.407, -6.064, -10.13], [-5.123, -7.253, -10.023], [-6.764, -6.014, -10.019], [-5.103, -2.292, -9.996], [-1.699, -3.553, -8.681], [-3.379, -4.788, -8.494], [-3.378, -0.027, -8.452], [-8.438, -8.354, -8.449], [-6.787, -4.732, -8.422], [-5.072, -3.582, -8.421], [-3.376, -9.519, -8.416], [-5.084, -8.405, -8.365], [-1.694, -2.407, -6.864], [-6.768, -1.21, -6.788], [-3.372, -5.965, -6.773], [-3.381, -1.216, -6.78], [-8.449, -7.164, -6.751], [-6.775, -5.954, -6.745], [-5.071, -2.404, -6.737], [-5.078, -7.15, -6.733], [-6.771, -4.775, -5.059], [-8.459, -8.382, -5.08], [-3.379, -4.782, -5.075], [-5.076, -8.374, -5.068], [-3.379, -0.009, -5.084], [-5.074, -3.589, -5.059], [-6.773, -0.01, -5.085], [-1.691, -3.58, -5.113], [-5.077, -2.393, -3.384], [-6.769, -5.983, -3.384], [-1.692, -2.393, -3.384], [-3.384, -5.983, -3.384], [-5.077, -7.18, -3.384], [-3.384, -1.197, -3.384], [-8.461, -7.18, -3.384], [-6.769, -1.197, -3.384], [-3.384, 0.0, -1.692], [-5.077, -3.59, -1.692], [-6.769, 0.0, -1.692], [-1.692, -3.59, -1.692], [-3.384, -4.786, -1.692], [-5.077, -8.376, -1.692], [-6.769, -4.786, -1.692], [-8.461, -8.376, -1.692], [-5.077, -7.18, 0.0], [-3.384, -1.197, 0.0], [-8.461, -7.18, 0.0], [-6.769, -1.197, 0.0], [-1.692, -2.393, 0.0], [-3.384, -5.983, 0.0], [-5.077, -2.393, 0.0], [-6.769, -5.983, 0.0], [-3.384, -4.786, 1.692], [-5.077, -8.376, 1.692], [-6.769, -4.786, 1.692], [-8.461, -8.376, 1.692], [-6.769, 0.0, 1.692], [-1.692, -3.59, 1.692], [-3.384, 0.0, 1.692], [-5.077, -3.59, 1.692], [-1.692, -2.393, 3.384], [-3.384, -5.983, 3.384], [-5.077, -2.393, 3.384], [-6.769, -5.983, 3.384], [-8.461, -7.18, 3.384], [-6.769, -1.197, 3.384], [-5.077, -7.18, 3.384], [-3.384, -1.197, 3.384], [-6.779, -0.025, 5.092], [-1.692, -3.581, 5.092], [-3.386, -0.024, 5.094], [-5.072, -3.572, 5.093], [-6.76, -4.764, 5.067], [-8.466, -8.397, 5.038], [-3.389, -4.769, 5.061], [-5.083, -8.388, 5.088], [-8.452, -7.112, 6.625], [-3.391, -5.973, 6.721], [-6.772, -5.969, 6.733], [-5.069, -7.163, 6.76], [-6.786, -1.231, 6.804], [-3.374, -1.224, 6.816], [-1.708, -2.429, 6.835], [-5.086, -2.405, 6.84], [-8.384, -8.314, 8.205], [-10.071, -9.504, 8.372], [-6.713, -9.49, 8.396], [-3.417, -4.847, 8.428], [-6.867, -4.835, 8.438], [-5.037, -8.316, 8.503], [-5.134, -3.666, 8.54], [-1.775, -3.596, 8.578], [-3.442, -5.987, 10.209], [-5.138, -7.159, 10.264], [-6.153, -0.386, 10.294], [-6.644, -5.749, 10.33], [-3.572, -0.562, 10.37], [-8.627, -7.702, 10.473], [-2.195, -2.662, 11.024], [-5.49, -3.649, 11.048], [-6.731, -7.875, 12.018], [-6.87, -1.715, 12.227], [-3.42, -4.575, 12.272], [-4.386, -6.993, 12.679], [-7.775, -3.968, 12.83], [-4.398, -0.658, 12.844], [-8.482, -6.341, 13.268], [-5.079, -9.518, 13.263], [-5.105, -3.093, 13.434], [-2.623, -2.287, 14.073], [-9.404, -8.705, 14.054], [-5.988, -5.518, 14.106], [-6.878, -7.9, 14.606], [-6.899, -1.513, 14.716], [-3.497, -4.723, 14.742], [-4.319, -7.133, 15.311], [-7.678, -3.947, 15.364], [-4.309, -0.736, 15.347], [-5.19, -3.131, 16.027], [-5.197, -9.508, 15.97], [-8.572, -6.331, 15.986], [-9.456, -8.708, 16.575], [-6.053, -5.532, 16.611], [-2.672, -2.333, 16.6], [-3.494, -4.752, 17.293], [-6.888, -1.549, 17.284], [-6.894, -7.931, 17.246], [-4.378, -0.747, 17.916], [-4.378, -7.128, 17.929], [-7.76, -3.94, 17.94], [-8.637, -6.329, 18.573], [-5.257, -3.137, 18.586], [-5.257, -9.502, 18.538], [-2.679, -2.365, 19.194], [-9.472, -8.734, 19.214], [-6.075, -5.557, 19.248], [-6.956, -7.93, 19.84], [-3.561, -4.737, 19.89], [-6.953, -1.556, 19.862], [-7.818, -3.94, 20.511], [-4.443, -0.76, 20.452], [-4.444, -7.122, 20.522]]}, "structure_relaxed_in_r2scan": {"lattice_angstrom": [[-6.769, 0.0, 0.0], [-3.384, -9.573, 0.0], [-0.289, -3.671, 35.66]], "species": ["Si", "Si", "Si", "Mo", "Mo", "Mo", "Si", "Si", "Si", "Si", "Si", "Si", "Mo", "Mo", "Mo", "Si", "Si", "As", "As", "B", "As", "B", "As", "B", "As", "B", "B", "As", "B", "As", "B", "As", "B", "As", "As", "As", "B", "As", "B", "B", "B", "As", "B", "As", "B", "As", "B", "As", "B", "As", "B", "As", "B", "As", "B", "As", "B", "As", "B", "As", "B", "As", "B", "As", "B", "As", "B", "As", "B", "As", "B", "As", "B", "As", "B", "As", "B", "As", "B", "As", "B", "As", "B", "As", "B", "As", "B", "As", "B", "As", "B", "As", "B", "As", "B", "As", "B", "As", "As", "B", "As", "As", "B", "B", "As", "B", "B", "B", "B", "As", "As", "As", "As", "B", "As", "As", "As", "Si", "Si", "Si", "Mo", "Mo", "Mo", "Si", "Si", "Si", "Si", "Si", "Si", "Mo", "Mo", "Mo", "Si", "Si", "Si", "Si", "Si", "Si", "Mo", "Mo", "Mo", "Si", "Si", "Si", "Si", "Si", "Si", "Mo", "Mo", "Mo", "Si", "Si", "Si", "Si", "Si", "Si", "Mo", "Mo", "Mo", "Si", "Si", "Si"], "cartesian_positions_angstrom": [[-4.934, -5.896, -14.516], [-8.337, -9.09, -14.458], [-1.548, -2.664, -14.412], [-2.408, -5.104, -13.919], [-5.776, -8.298, -13.874], [-5.792, -1.928, -13.843], [-6.842, -4.436, -13.294], [-3.321, -1.09, -13.149], [-3.302, -7.441, -13.095], [-7.565, -6.766, -12.618], [-0.604, -0.329, -12.6], [-3.75, -3.572, -12.563], [-5.078, -5.876, -12.011], [-8.302, -9.016, -11.96], [-1.515, -2.496, -11.748], [-5.832, -3.388, -11.514], [-5.94, -8.372, -11.46], [-3.42, -1.138, -10.31], [-6.611, -0.884, -10.242], [-8.434, -7.264, -10.246], [-3.398, -6.071, -10.121], [-5.129, -7.245, -10.036], [-6.765, -5.98, -10.007], [-5.126, -2.276, -10.028], [-1.694, -3.555, -8.661], [-3.374, -4.792, -8.487], [-3.376, -0.039, -8.471], [-8.446, -8.367, -8.461], [-6.776, -4.728, -8.398], [-5.07, -3.569, -8.427], [-3.393, -9.517, -8.425], [-5.094, -8.402, -8.358], [-1.698, -2.413, -6.857], [-6.774, -1.211, -6.787], [-3.377, -5.972, -6.772], [-3.38, -1.213, -6.777], [-8.448, -7.17, -6.76], [-6.773, -5.958, -6.739], [-5.071, -2.394, -6.744], [-5.084, -7.152, -6.732], [-6.773, -4.774, -5.059], [-8.461, -8.381, -5.079], [-3.38, -4.783, -5.077], [-5.076, -8.378, -5.065], [-3.38, -0.004, -5.083], [-5.076, -3.588, -5.064], [-6.772, -0.008, -5.086], [-1.693, -3.582, -5.108], [-5.077, -2.393, -3.384], [-6.769, -5.983, -3.384], [-1.692, -2.393, -3.384], [-3.384, -5.983, -3.384], [-5.077, -7.18, -3.384], [-3.384, -1.197, -3.384], [-8.461, -7.18, -3.384], [-6.769, -1.197, -3.384], [-3.384, 0.0, -1.692], [-5.077, -3.59, -1.692], [-6.769, 0.0, -1.692], [-1.692, -3.59, -1.692], [-3.384, -4.786, -1.692], [-5.077, -8.376, -1.692], [-6.769, -4.786, -1.692], [-8.461, -8.376, -1.692], [-5.077, -7.18, 0.0], [-3.384, -1.197, 0.0], [-8.461, -7.18, 0.0], [-6.769, -1.197, 0.0], [-1.692, -2.393, 0.0], [-3.384, -5.983, 0.0], [-5.077, -2.393, 0.0], [-6.769, -5.983, 0.0], [-3.384, -4.786, 1.692], [-5.077, -8.376, 1.692], [-6.769, -4.786, 1.692], [-8.461, -8.376, 1.692], [-6.769, 0.0, 1.692], [-1.692, -3.59, 1.692], [-3.384, 0.0, 1.692], [-5.077, -3.59, 1.692], [-1.692, -2.393, 3.384], [-3.384, -5.983, 3.384], [-5.077, -2.393, 3.384], [-6.769, -5.983, 3.384], [-8.461, -7.18, 3.384], [-6.769, -1.197, 3.384], [-5.077, -7.18, 3.384], [-3.384, -1.197, 3.384], [-6.778, -0.022, 5.083], [-1.691, -3.585, 5.094], [-3.387, -0.019, 5.091], [-5.072, -3.571, 5.094], [-6.756, -4.763, 5.066], [-8.465, -8.393, 5.041], [-3.391, -4.766, 5.062], [-5.081, -8.385, 5.089], [-8.453, -7.104, 6.628], [-3.392, -5.965, 6.731], [-6.768, -5.967, 6.734], [-5.063, -7.163, 6.766], [-6.781, -1.226, 6.793], [-3.374, -1.222, 6.811], [-1.706, -2.422, 6.83], [-5.086, -2.404, 6.835], [-8.382, -8.307, 8.217], [-10.061, -9.507, 8.365], [-6.708, -9.483, 8.391], [-3.417, -4.843, 8.44], [-6.852, -4.833, 8.442], [-5.026, -8.319, 8.503], [-5.132, -3.662, 8.547], [-1.771, -3.6, 8.577], [-3.444, -5.977, 10.234], [-5.122, -7.168, 10.27], [-6.093, -0.459, 10.264], [-6.638, -5.8, 10.322], [-3.536, -0.546, 10.37], [-8.583, -7.652, 10.476], [-2.185, -2.688, 10.987], [-5.51, -3.641, 11.082], [-6.729, -7.871, 12.06], [-6.906, -1.664, 12.216], [-3.424, -4.522, 12.295], [-4.396, -6.973, 12.714], [-7.786, -3.93, 12.808], [-4.42, -0.62, 12.883], [-8.451, -6.328, 13.255], [-5.138, -9.5, 13.327], [-5.126, -3.06, 13.446], [-2.641, -2.3, 14.075], [-9.453, -8.713, 14.046], [-5.982, -5.494, 14.093], [-6.866, -7.889, 14.616], [-6.891, -1.522, 14.719], [-3.518, -4.727, 14.762], [-4.335, -7.138, 15.313], [-7.68, -3.956, 15.359], [-4.329, -0.739, 15.366], [-5.184, -3.128, 16.029], [-5.2, -9.532, 15.978], [-8.562, -6.338, 15.973], [-9.452, -8.722, 16.58], [-6.054, -5.545, 16.613], [-2.678, -2.352, 16.619], [-3.492, -4.768, 17.309], [-6.876, -1.562, 17.306], [-6.887, -7.948, 17.262], [-4.365, -0.766, 17.918], [-4.364, -7.155, 17.919], [-7.744, -3.965, 17.933], [-8.623, -6.356, 18.571], [-5.234, -3.161, 18.595], [-5.239, -9.53, 18.564], [-2.642, -2.397, 19.21], [-9.439, -8.749, 19.238], [-6.044, -5.58, 19.264], [-6.922, -7.967, 19.846], [-3.534, -4.772, 19.877], [-6.921, -1.588, 19.875], [-7.775, -3.969, 20.512], [-4.4, -0.801, 20.469], [-4.411, -7.156, 20.533]]}}], "notes_on_the_results": {"notes": ["in cells 1 and 2 the two interfaces together are rich in the semiconductor's anions, as the search could choose among a face's endings and add atoms; a real contact with fewer to draw on could have another barrier", "at hole barriers under 0.23 eV the Fermi level is inside r²SCAN's own valence band, whose holes may hold the barrier up", "the search could add or remove atoms at the chemical potentials given, as if from a reservoir, and the interface energy includes what that gained; had the two crystals been their only source, with pure elements left over, the same cells would give 2.34 J/m², or less if those elements reacted in turn"]}, "run_times": ["structure search with the learned potential PET-MAD, 2 runs (145 to 162 atoms): 799 to 1,061 s each on 16 vCPUs (AMD EPYC).", "r²SCAN relaxation in our DFT code, 2 runs (145 to 162 atoms): 167 to 240 s each on 16 vCPUs (AMD EPYC).", "r²SCAN single point in our DFT code (145 atoms): 396 s on 16 vCPUs (AMD EPYC).", "r²SCAN single point in our DFT code (162 atoms): 175 s on 16 vCPUs (AMD EPYC)."]}